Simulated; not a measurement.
{"formula": "Yb2CuOsO6", "space_group": "C2/m", "property": "relaxed structure and formation energy", "method": {"name": "r²SCAN", "program": "our DFT code", "known_error": "On oxides and halides in our tests, it missed measured formation enthalpies by 0.07 eV per atom and volumes by 1% on average. Its competing phases and elements may have used any of our builds. Put on one zero, their energies agreed within 0.13 meV per atom in nine of ten, but about one magnetic run in fifty ended in another state."}, "notes": ["A learned potential took the relaxation's first steps, and DFT finished it. No distortion of lower symmetry was looked for, except any that an order of spins or orbitals brings, so the crystal may be unstable against one.", "The values with spin–orbit coupling rest on a further run, with no atom moved and the spins started along c. All the others leave it out. In our tests on six compounds, our DFT code and VASP differed by 0.01 eV per atom on average in the coupling's effect on the formation energy.", "The hull is built from a list of measured and predicted phases of these elements, in the same method. Most of those were relaxed by a learned potential and then loosely by DFT, which in a few left the potential's cell as it was.", "In our tests the cohesive energies of 22 transition metals missed by 0.4 eV per atom on average, and a compound carries its elements' errors in proportion.", "A label such as O1 counts that element's sites, in the structure's order.", "The formation energy is relative to fcc Yb, fcc Cu, hcp Os and O₂ molecules.", "r²SCAN binds trivalent Yb too weakly, by about 0.6 eV for each Yb atom beyond its usual error, and divalent YbCl₂ by 0.4, in our tests against measurement. It also puts Yb's filled 4f levels too high, which narrows the gap of a compound of divalent Yb or closes it. r²SCAN binds monovalent Cu in oxides too weakly against divalent Cu and the metal, by about 0.1 eV for each Cu atom in our test against measurement. So it makes Cu₂O unstable against CuO and Cu, though the real one is stable.", "The magnetic orders were compared without spin–orbit coupling, which is strong on Os, and can change which is lowest.", "r²SCAN can give a metal moments that are too large, or that the real one lacks, and can choose the wrong order."], "caution": "Some of these results are doubtful; see the notes after them.", "structure": {"cell": {"a": 9.892, "b": 5.289, "c": 5.239, "beta": 119.39}, "sites": [["Yb", "4i", 0.245, 0, 0.7135], ["Cu", "2a", 0, 0, 0], ["Os", "2d", 0, 0.5, 0.5], ["O", "4i", 0.2909, 0, 0.1659], ["O", "8j", 0.0765, 0.2481, 0.3239]], "relaxed_in": "r²SCAN", "before_relaxation": {"source": "a calculated one from the Alexandria database", "space_group": "C2/m", "cell": {"a": 9.648, "b": 5.311, "c": 5.344, "beta": 121.05}, "sites": [["Yb", "4i", 0.2455, 0, 0.7178], ["Cu", "2a", 0, 0, 0], ["Os", "2d", 0, 0.5, 0.5], ["O", "4i", 0.2843, 0, 0.1694], ["O", "8j", 0.0676, 0.2489, 0.3221]]}}, "values": {"formation_energy_eV_per_atom": -2.154, "energy_above_hull_meV_per_atom": 81, "cohesive_energy_eV_per_atom": 5.46, "band_gap_eV": 0.0, "states_at_fermi_level_per_eV_per_atom": 1.19, "unenhanced_sommerfeld_coefficient_mJ_per_K2_per_mol_of_atoms": 2.79, "density_g_per_cm3": 9.68, "volume_Å3_per_atom": 11.94, "magnetic_order": "antiferromagnetic", "kind_of_order_is_decided_in_this_method": false, "net_moment_μB_per_formula_unit": 0.0, "formation_energy_with_spin_orbit_eV_per_atom": -2.172, "band_gap_with_spin_orbit_eV": 0.0, "states_at_fermi_level_with_spin_orbit_per_eV_per_atom": 1.18, "dimensions_of_bonding": 3, "is_polar": false, "nearest_neighbours_Å": {"Os–O": 1.95, "Cu–O": 1.98, "Yb–O": 2.18}, "neighbours": {"Yb": "7 O (5 at 2.18 to 2.31 and 2 at 2.78 Å) [1 more O at 3.12 Å]", "Cu": "6 O (4 at 1.98 and 2 at 2.57 Å)", "Os": "6 O (2 at 1.95 and 4 at 1.97 Å) [OsO₆ octahedron, angles 85 to 95°]", "O1": "1 Os at 1.95 Å, 3 Yb (1 at 2.18 and 2 at 2.78 Å) and 1 Cu at 2.57 Å", "O2": "1 Os at 1.97 Å, 1 Cu at 1.98 Å (Os–O–Cu 141°) and 2 Yb at 2.30 and 2.31 Å"}, "shortest_distances_of_other_pairs_Å": {"Yb–Os": 3.22, "Yb–Cu": 3.31, "Yb–Yb": 3.5, "Cu–Os": 3.72}, "lowest_mixture_of_other_formulas": [{"formula": "Yb3OsO7", "space_group": "Cmcm", "share_of_atoms": 0.55, "formation_energy_eV_per_atom": -2.756, "structure_is_by_analogy": true}, {"formula": "Yb2Os2O7", "space_group": "Fd-3m", "share_of_atoms": 0.275, "formation_energy_eV_per_atom": -2.193, "structure_is_by_analogy": true}, {"formula": "CuO", "space_group": "C2/c", "share_of_atoms": 0.15, "formation_energy_eV_per_atom": -0.771, "structure_is_from": "the Materials Project"}, {"formula": "Cu", "share_of_atoms": 0.025}], "energy_above_that_mixture_meV_per_atom": 81}, "notes_on_the_results": {"notes": ["The states at the Fermi level are averaged over about 0.1 eV. Its bands overlap so little that this average may be what gives it most of them, so they and the Sommerfeld coefficient are only rough.", "Through its 7 O, Yb shares edges with 4 Yb, 3 Cu and 3 Os, and corners with 2 Yb, 1 Cu and 1 Os. Through its 6 O, Cu shares edges with 6 Yb, and corners with 2 Yb and 6 Os. Through its 6 O, Os shares edges with 6 Yb, and corners with 2 Yb and 6 Cu.", "No other structure of this formula was found to lie lower.", "The magnetic order is undecided, since the lowest states are too close to rank with confidence.", "Any gap is under 0.05 eV, as the valence and conduction bands touch or nearly do.", "With an open 4f shell on Yb, the crystal may really have a gap: in our tests r²SCAN left none in NaYbS₂, to which HSE06 gave 2.2 eV."]}, "run_times": {"relaxation_and_ground_state": ["The learned potential PET-MAD, first guess at the structure, which DFT may not use (10 atoms): 18 s on 4 vCPUs (AMD EPYC).", "Our DFT code, r²SCAN single point, 7 runs (10 atoms): from 15 s (240 k-points, light settings) to 69 s (240 k-points, spin-polarised, light settings) on 4 vCPUs (Intel Xeon), summing to 4.2 min.", "Our DFT code, r²SCAN single point, 10 runs (spin-polarised): from 8 s to 39 s (both of those: 20 atoms, 120 k-points, light settings) on 16 vCPUs, summing to 3.0 min.", "Our DFT code, r²SCAN relaxation, 4 runs (spin-polarised): from 22 s (10 atoms, 300 k-points, 6 steps) to 53 s (10 atoms, 720 k-points, 6 steps) on 16 vCPUs, summing to 2.1 min.", "Our DFT code, r²SCAN single point (10 atoms, 240 k-points, spin-polarised, light settings): 3.1 min on 4 vCPUs (Intel Xeon).", "Our DFT code, r²SCAN single point, 5 runs (spin-polarised): from 7.6 min (10 atoms, 720 k-points) to 16 min (20 atoms, 360 k-points) on 16 vCPUs, summing to 51 min.", "Our DFT code, r²SCAN relaxation, 2 runs (spin-polarised): 6.3 min (20 atoms, 150 k-points, 8 steps) and 17 min (10 atoms, 300 k-points, 7 steps) on 16 vCPUs.", "Our DFT code, r²SCAN relaxation, 2 runs (spin-polarised): 6.6 min (20 atoms, 384 k-points, 2 steps) and 13 min (10 atoms, 720 k-points, 7 steps) on 32 vCPUs (Intel Xeon).", "Our DFT code, r²SCAN single point with band energies (20 atoms, 360 k-points, bands at 291 k-points, spin-polarised): 95 s on 16 vCPUs (Intel Xeon).", "Our DFT code, r²SCAN single point with density of states (20 atoms, 90 k-points, 720-point k-mesh for the density of states, spin-polarised): 24 s on 16 vCPUs (AMD EPYC).", "Our DFT code, r²SCAN+SOC single point with density of states (20 atoms, 90 k-points, 720-point k-mesh for the density of states): 2.6 min on 16 vCPUs (Intel Xeon).", "Together these used 33 vCPU-hours."]}}